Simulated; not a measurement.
{"formula": "Ag3Mg4F12", "space_group": "Im-3", "property": "magnetic ordering temperature, exchange couplings and magnons", "method": {"name": "r²SCAN linear response, with a classical Monte Carlo", "program": "The DFT code and UppASD 6.0.2"}, "notes": ["These values belong to the calculated collinear order, which may well not be the real one, and another order would have others.", "The spins are turned slightly, with all the electrons free to relax, and the energy is mapped on E = −Σ J e·e over pairs of unit vectors, so a positive J favours parallel spins.", "The Curie–Weiss temperature is much rougher than an ordering temperature, and can have the wrong sign where couplings compete.", "A coupling's neighbours are the number of such pairs that an atom of its first site has, on average.", "The remaining notes are on the crystal's structure and ground state.", "Without a U, r²SCAN can turn an insulating oxide or halide with moments into a metal.", "r²SCAN can give a metal moments that are too large, or that the real one lacks, and can choose the wrong order."], "caution": "Some of these results are doubtful; see the notes after them.", "structure": {"cell": {"a": 7.762}, "sites": [["Ag", "6b", 0, 0.5, 0.5], ["Mg", "8c", 0.25, 0.25, 0.25], ["F", "24g", 0, 0.2131, 0.2924]], "relaxed_in": "r²SCAN", "starting_structure": "a calculated one from the Alexandria database"}, "values": {"curie_temperature_K": 2.8, "mean_field_temperature_K": 3.2, "curie_weiss_temperature_K": 3.2, "model_keeps_the_order": true, "magnon_bandwidth_meV": 6.6, "spin_wave_stiffness_meV_Å2": 32, "exchange_stiffness_pJ_per_m": 0.05, "mean_spins_with_what_they_induce_μB": {"Ag": 0.33}, "chief_couplings": [{"pair": "Ag–Ag", "distance_Å": 3.88, "neighbours": 4, "J_meV": 0.03}, {"pair": "Ag–Ag", "distance_Å": 5.49, "neighbours": 8, "J_meV": 0.06}, {"pair": "Ag–Ag", "distance_Å": 7.76, "neighbours": 6, "J_meV": {"from": 0.0, "to": 0.04}}, {"pair": "Ag–Ag", "distance_Å": 10.98, "neighbours": 12, "J_meV": 0.0}]}, "ground_state": {"method": "r²SCAN", "program": "dft", "energy_above_hull_meV_per_atom": 22, "magnetic_order": "ferromagnetic", "kind_of_order_is_decided_in_this_method": false}, "notes_on_the_results": {"notes": ["No d or f shell in it has a moment of over 0.25 μB, so the model takes the atoms with the largest moments for its spins. Such moments needn't act as rigid spins, so its temperatures may be far off.", "An oxide or a halide without a gap is often a false metal, whose couplings can be far from the real crystal's.", "In this calculation it is a metal. Divalent silver is like divalent copper, for which KCuF₃ came out over four times too warm, and it has hardly been tested here.", "All of one atom's couplings add up to: Ag +0.84 meV. The model fades them out between 12 and 24 Å, and each sum is of the faded ones, though the chief couplings are given whole.", "In the model this order is stable against every small turn, so no spiral, canting or other order lies lower.", "Moments this small change their size as they turn, which the model leaves out, so the temperatures may be wrong by a factor of two or more.", "The magnons are from linear spin-wave theory without anisotropy. The higher magnons would be broadened by the electrons' spin flips. The model holds these small moments at a fixed size, so its magnons may be far off.", "The response is on a k-mesh of 512 points, with a smearing of 0.1 eV.", "A metal's distant couplings converge slowly. In our test on 142 metals of up to 16 atoms, by the force theorem, a k-mesh 1.5 times as fine, with the couplings faded out by 36 Å, changed the mean-field temperature by a median 1%. It changed those stiffnesses and magnon speeds that we would give as values by a median 3%, and one in ten by over 14%, and it reversed the order's stability against small turns in 9 of the metals.", "The remaining notes are on the crystal's structure and ground state.", "The magnetic order is undecided, since the lowest states are too close to rank with confidence."]}, "run_times": {"this_property": ["r²SCAN single point (19 atoms, 4×4×4 k-mesh, spin-polarised, light settings): 9 s on 4 vCPUs (AMD EPYC).", "r²SCAN single point with exchange couplings (19 atoms, 8×8×8 k-mesh, spin-polarised): 11 min on 8 vCPUs (Intel Xeon).", "UppASD, classical Heisenberg Monte Carlo temperature scan with the model's ground state and spin waves (3 spins and 1,149 couplings per cell, supercells of some thousands of spins): 98 s on 2 vCPUs (Intel Xeon).", "Together these used 91 vCPU-minutes."]}}